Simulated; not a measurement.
{"formula": "Bi2O3", "space_group": "P2_1/c", "property": "infrared spectrum", "method": {"name": "r²SCAN, from the harmonic vibrations at Γ and the Born charges", "program": "dft", "known_error": "In our tests of r²SCAN on 200 measured infrared and Raman lines of 41 crystals, half of the frequencies were within 1.6% and nine in ten within 7%, soft ones worst, but no intensity was compared with a measurement."}, "notes": ["By symmetry, the optical modes are 30Ag + 30Bg, seen in Raman spectra alone; and 29Au + 28Bu, seen in infrared spectra alone.", "Only a few kinds of bond are examined in naming a mode's motion, so it may also stretch others.", "The lines are at their harmonic, transverse frequencies. Stability away from Γ wasn't calculated. Intensities are areas, averaged over directions and for a mole of the formula as it's written. A relative one has the largest as 100, and is null where symmetry forbids the line. Brackets give the direction of the field that is absorbed. Only the main shares of the kinetic energy are given.", "The values leave out spin–orbit coupling.", "The remaining notes are on the crystal's structure and ground state.", "With spin–orbit coupling a gap in r²SCAN is usually too narrow, so it needn't be nearer the real one than the gap without."], "caution": "The crystal's structure or ground state is in some doubt; see the notes after the results.", "structure": {"cell": {"a": 9.309, "b": 7.342, "c": 10.114, "beta": 102.54}, "sites": [["Bi", "4e", 0.073, 0.1275, 0.1643], ["Bi", "4e", 0.2103, 0.5943, 0.0732], ["Bi", "4e", 0.2909, 0.1152, 0.9335], ["Bi", "4e", 0.4149, 0.5958, 0.8189], ["O", "4e", 0.0712, 0.1324, 0.825], ["O", "4e", 0.2163, 0.5614, 0.5748], ["O", "4e", 0.2217, 0.0466, 0.3434], ["O", "4e", 0.2683, 0.1966, 0.6136], ["O", "4e", 0.3068, 0.6419, 0.2838], ["O", "4e", 0.4187, 0.6481, 0.0304]], "relaxed_in": "r²SCAN", "starting_structure": "a calculated one from the Materials Project"}, "values": {"infrared_active_lines": 57, "strongest_line_cm-1": 296, "its_intensity_km_per_mol": 524, "total_intensity_km_per_mol": 5215, "highest_polar_longitudinal_frequency_cm-1": 614, "lines": [{"frequency_cm-1": 32, "symmetry": "Bg", "relative_intensity": null, "raman_active": true, "kinetic_energy": "Bi 91%"}, {"frequency_cm-1": 36, "symmetry": "Au (∥ b)", "relative_intensity": 6, "raman_active": false, "kinetic_energy": "Bi 94%"}, {"frequency_cm-1": 40, "symmetry": "Ag", "relative_intensity": null, "raman_active": true, "kinetic_energy": "Bi 93%"}, {"frequency_cm-1": 40, "symmetry": "Au (∥ b)", "relative_intensity": 13, "raman_active": false, "kinetic_energy": "Bi 84%, O 16%"}, {"frequency_cm-1": 43, "symmetry": "Ag", "relative_intensity": null, "raman_active": true, "kinetic_energy": "Bi 92%"}, {"frequency_cm-1": 46, "symmetry": "Bu (⊥ b)", "relative_intensity": 0, "raman_active": false, "kinetic_energy": "Bi 87%"}, {"frequency_cm-1": 46, "symmetry": "Bg", "relative_intensity": null, "raman_active": true, "kinetic_energy": "Bi 91%"}, {"frequency_cm-1": 49, "symmetry": "Ag", "relative_intensity": null, "raman_active": true, "kinetic_energy": "Bi 96%"}, {"frequency_cm-1": 50, "symmetry": "Au (∥ b)", "relative_intensity": 4, "raman_active": false, "kinetic_energy": "Bi 94%"}, {"frequency_cm-1": 51, "symmetry": "Bu (⊥ b)", "relative_intensity": 5, "raman_active": false, "kinetic_energy": "Bi 95%"}, {"frequency_cm-1": 53, "symmetry": "Bg", "relative_intensity": null, "raman_active": true, "kinetic_energy": "Bi 91%"}, {"frequency_cm-1": 57, "symmetry": "Ag", "relative_intensity": null, "raman_active": true, "kinetic_energy": "Bi 93%"}, {"frequency_cm-1": 60, "symmetry": "Bu (⊥ b)", "relative_intensity": 4, "raman_active": false, "kinetic_energy": "Bi 88%"}, {"frequency_cm-1": 62, "symmetry": "Bg", "relative_intensity": null, "raman_active": true, "kinetic_energy": "Bi 90%"}, {"frequency_cm-1": 62, "symmetry": "Ag", "relative_intensity": null, "raman_active": true, "kinetic_energy": "Bi 89%"}, {"frequency_cm-1": 65, "symmetry": "Au (∥ b)", "relative_intensity": 0, "raman_active": false, "kinetic_energy": "Bi 93%"}, {"frequency_cm-1": 67, "symmetry": "Ag", "relative_intensity": null, "raman_active": true, "kinetic_energy": "Bi 94%"}, {"frequency_cm-1": 68, "symmetry": "Bg", "relative_intensity": null, "raman_active": true, "kinetic_energy": "Bi 96%"}, {"frequency_cm-1": 69, "symmetry": "Au (∥ b)", "relative_intensity": 0, "raman_active": false, "kinetic_energy": "Bi 91%"}, {"frequency_cm-1": 70, "symmetry": "Bu (⊥ b)", "relative_intensity": 2, "raman_active": false, "kinetic_energy": "Bi 95%"}, {"frequency_cm-1": 75, "symmetry": "Au (∥ b)", "relative_intensity": 2, "raman_active": false, "kinetic_energy": "Bi 92%"}, {"frequency_cm-1": 78, "symmetry": "Bg", "relative_intensity": null, "raman_active": true, "kinetic_energy": "Bi 89%"}, {"frequency_cm-1": 83, "symmetry": "Bg", "relative_intensity": null, "raman_active": true, "kinetic_energy": "Bi 93%"}, {"frequency_cm-1": 85, "symmetry": "Bu (⊥ b)", "relative_intensity": 9, "raman_active": false, "kinetic_energy": "Bi 89%"}, {"frequency_cm-1": 93, "symmetry": "Ag", "relative_intensity": null, "raman_active": true, "kinetic_energy": "Bi 92%"}, {"frequency_cm-1": 102, "symmetry": "Au (∥ b)", "relative_intensity": 1, "raman_active": false, "kinetic_energy": "Bi 73%, O 27%"}, {"frequency_cm-1": 108, "symmetry": "Ag", "relative_intensity": null, "raman_active": true, "kinetic_energy": "Bi 87%"}, {"frequency_cm-1": 110, "symmetry": "Bg", "relative_intensity": null, "raman_active": true, "kinetic_energy": "Bi 71%, O 29%"}, {"frequency_cm-1": 111, "symmetry": "Bu (⊥ b)", "relative_intensity": 6, "raman_active": false, "kinetic_energy": "Bi 57%, O 43%"}, {"frequency_cm-1": 112, "symmetry": "Au (∥ b)", "relative_intensity": 12, "raman_active": false, "kinetic_energy": "Bi 84%, O 16%"}, {"frequency_cm-1": 114, "symmetry": "Au (∥ b)", "relative_intensity": 22, "raman_active": false, "kinetic_energy": "Bi 83%, O 17%"}, {"frequency_cm-1": 116, "symmetry": "Bu (⊥ b)", "relative_intensity": 17, "raman_active": false, "kinetic_energy": "Bi 77%, O 23%"}, {"frequency_cm-1": 116, "symmetry": "Ag", "relative_intensity": null, "raman_active": true, "kinetic_energy": "Bi 76%, O 24%"}, {"frequency_cm-1": 116, "symmetry": "Bg", "relative_intensity": null, "raman_active": true, "kinetic_energy": "Bi 76%, O 24%"}, {"frequency_cm-1": 123, "symmetry": "Ag", "relative_intensity": null, "raman_active": true, "kinetic_energy": "Bi 91%"}, {"frequency_cm-1": 125, "symmetry": "Bu (⊥ b)", "relative_intensity": 9, "raman_active": false, "kinetic_energy": "Bi 83%, O 17%"}, {"frequency_cm-1": 125, "symmetry": "Au (∥ b)", "relative_intensity": 12, "raman_active": false, "kinetic_energy": "Bi 80%, O 20%"}, {"frequency_cm-1": 127, "symmetry": "Bu (⊥ b)", "relative_intensity": 0, "raman_active": false, "kinetic_energy": "Bi 86%"}, {"frequency_cm-1": 129, "symmetry": "Bg", "relative_intensity": null, "raman_active": true, "kinetic_energy": "Bi 88%"}, {"frequency_cm-1": 130, "symmetry": "Ag", "relative_intensity": null, "raman_active": true, "kinetic_energy": "Bi 92%"}, {"frequency_cm-1": 133, "symmetry": "Bg", "relative_intensity": null, "raman_active": true, "kinetic_energy": "Bi 77%, O 23%"}, {"frequency_cm-1": 134, "symmetry": "Au (∥ b)", "relative_intensity": 27, "raman_active": false, "kinetic_energy": "Bi 73%, O 27%"}, {"frequency_cm-1": 136, "symmetry": "Bg", "relative_intensity": null, "raman_active": true, "kinetic_energy": "Bi 88%"}, {"frequency_cm-1": 139, "symmetry": "Bu (⊥ b)", "relative_intensity": 0, "raman_active": false, "kinetic_energy": "Bi 94%"}, {"frequency_cm-1": 143, "symmetry": "Ag", "relative_intensity": null, "raman_active": true, "kinetic_energy": "Bi 61%, O 39%"}, {"frequency_cm-1": 159, "symmetry": "Ag", "relative_intensity": null, "raman_active": true, "kinetic_energy": "O 51%, Bi 49%"}, {"frequency_cm-1": 163, "symmetry": "Bg", "relative_intensity": null, "raman_active": true, "kinetic_energy": "O 65%, Bi 35%"}, {"frequency_cm-1": 164, "symmetry": "Au (∥ b)", "relative_intensity": 30, "raman_active": false, "kinetic_energy": "O 65%, Bi 35%"}, {"frequency_cm-1": 166, "symmetry": "Bu (⊥ b)", "relative_intensity": 0, "raman_active": false, "kinetic_energy": "Bi 65%, O 35%"}, {"frequency_cm-1": 167, "symmetry": "Ag", "relative_intensity": null, "raman_active": true, "kinetic_energy": "O 78%, Bi 22%"}, {"frequency_cm-1": 169, "symmetry": "Au (∥ b)", "relative_intensity": 51, "raman_active": false, "kinetic_energy": "O 78%, Bi 22%"}, {"frequency_cm-1": 174, "symmetry": "Bu (⊥ b)", "relative_intensity": 17, "raman_active": false, "kinetic_energy": "O 77%, Bi 23%"}, {"frequency_cm-1": 186, "symmetry": "Au (∥ b)", "relative_intensity": 4, "raman_active": false, "kinetic_energy": "O 75%, Bi 25%"}, {"frequency_cm-1": 192, "symmetry": "Bg", "relative_intensity": null, "raman_active": true, "kinetic_energy": "O 70%, Bi 30%"}, {"frequency_cm-1": 194, "symmetry": "Bu (⊥ b)", "relative_intensity": 38, "raman_active": false, "kinetic_energy": "O 83%, Bi 17%"}, {"frequency_cm-1": 199, "symmetry": "Ag", "relative_intensity": null, "raman_active": true, "kinetic_energy": "O 89%", "motion": "stretches Bi–O"}, {"frequency_cm-1": 200, "symmetry": "Bg", "relative_intensity": null, "raman_active": true, "kinetic_energy": "O 83%, Bi 17%"}, {"frequency_cm-1": 208, "symmetry": "Ag", "relative_intensity": null, "raman_active": true, "kinetic_energy": "O 93%"}, {"frequency_cm-1": 212, "symmetry": "Au (∥ b)", "relative_intensity": 52, "raman_active": false, "kinetic_energy": "O 78%, Bi 22%"}, {"frequency_cm-1": 213, "symmetry": "Bu (⊥ b)", "relative_intensity": 39, "raman_active": false, "kinetic_energy": "O 95%"}, {"frequency_cm-1": 229, "symmetry": "Au (∥ b)", "relative_intensity": 1, "raman_active": false, "kinetic_energy": "O 88%"}, {"frequency_cm-1": 230, "symmetry": "Bg", "relative_intensity": null, "raman_active": true, "kinetic_energy": "O 85%"}, {"frequency_cm-1": 236, "symmetry": "Bg", "relative_intensity": null, "raman_active": true, "kinetic_energy": "O 87%"}, {"frequency_cm-1": 237, "symmetry": "Ag", "relative_intensity": null, "raman_active": true, "kinetic_energy": "O 91%"}, {"frequency_cm-1": 238, "symmetry": "Bu (⊥ b)", "relative_intensity": 33, "raman_active": false, "kinetic_energy": "O 90%"}, {"frequency_cm-1": 260, "symmetry": "Au (∥ b)", "relative_intensity": 11, "raman_active": false, "kinetic_energy": "O 94%"}, {"frequency_cm-1": 267, "symmetry": "Bu (⊥ b)", "relative_intensity": 68, "raman_active": false, "kinetic_energy": "O 92%"}, {"frequency_cm-1": 272, "symmetry": "Bg", "relative_intensity": null, "raman_active": true, "kinetic_energy": "O 94%"}, {"frequency_cm-1": 274, "symmetry": "Ag", "relative_intensity": null, "raman_active": true, "kinetic_energy": "O 93%"}, {"frequency_cm-1": 280, "symmetry": "Bg", "relative_intensity": null, "raman_active": true, "kinetic_energy": "O 94%", "motion": "stretches Bi–O"}, {"frequency_cm-1": 282, "symmetry": "Bu (⊥ b)", "relative_intensity": 60, "raman_active": false, "kinetic_energy": "O 94%"}, {"frequency_cm-1": 296, "symmetry": "Au (∥ b)", "relative_intensity": 100, "raman_active": false, "kinetic_energy": "O 95%", "motion": "stretches Bi–O"}, {"frequency_cm-1": 298, "symmetry": "Ag", "relative_intensity": null, "raman_active": true, "kinetic_energy": "O 98%", "motion": "stretches Bi–O"}, {"frequency_cm-1": 307, "symmetry": "Au (∥ b)", "relative_intensity": 20, "raman_active": false, "kinetic_energy": "O 94%"}, {"frequency_cm-1": 324, "symmetry": "Ag", "relative_intensity": null, "raman_active": true, "kinetic_energy": "O 96%", "motion": "stretches Bi–O"}, {"frequency_cm-1": 333, "symmetry": "Bu (⊥ b)", "relative_intensity": 4, "raman_active": false, "kinetic_energy": "O 96%", "motion": "stretches Bi–O"}, {"frequency_cm-1": 339, "symmetry": "Bg", "relative_intensity": null, "raman_active": true, "kinetic_energy": "O 97%", "motion": "stretches Bi–O"}, {"frequency_cm-1": 350, "symmetry": "Ag", "relative_intensity": null, "raman_active": true, "kinetic_energy": "O 96%", "motion": "stretches Bi–O"}, {"frequency_cm-1": 373, "symmetry": "Bu (⊥ b)", "relative_intensity": 63, "raman_active": false, "kinetic_energy": "O 96%", "motion": "stretches Bi–O"}, {"frequency_cm-1": 374, "symmetry": "Au (∥ b)", "relative_intensity": 3, "raman_active": false, "kinetic_energy": "O 98%", "motion": "stretches Bi–O"}, {"frequency_cm-1": 377, "symmetry": "Ag", "relative_intensity": null, "raman_active": true, "kinetic_energy": "O 95%", "motion": "stretches Bi–O"}, {"frequency_cm-1": 387, "symmetry": "Bu (⊥ b)", "relative_intensity": 60, "raman_active": false, "kinetic_energy": "O 95%", "motion": "stretches Bi–O"}, {"frequency_cm-1": 390, "symmetry": "Au (∥ b)", "relative_intensity": 4, "raman_active": false, "kinetic_energy": "O 96%", "motion": "stretches Bi–O"}, {"frequency_cm-1": 394, "symmetry": "Bg", "relative_intensity": null, "raman_active": true, "kinetic_energy": "O 95%", "motion": "stretches Bi–O"}, {"frequency_cm-1": 397, "symmetry": "Bg", "relative_intensity": null, "raman_active": true, "kinetic_energy": "O 95%", "motion": "stretches Bi–O"}, {"frequency_cm-1": 407, "symmetry": "Ag", "relative_intensity": null, "raman_active": true, "kinetic_energy": "O 97%", "motion": "stretches Bi–O"}, {"frequency_cm-1": 417, "symmetry": "Bu (⊥ b)", "relative_intensity": 29, "raman_active": false, "kinetic_energy": "O 97%", "motion": "stretches Bi–O"}, {"frequency_cm-1": 422, "symmetry": "Au (∥ b)", "relative_intensity": 2, "raman_active": false, "kinetic_energy": "O 97%", "motion": "stretches Bi–O"}, {"frequency_cm-1": 431, "symmetry": "Bg", "relative_intensity": null, "raman_active": true, "kinetic_energy": "O 97%", "motion": "stretches Bi–O"}, {"frequency_cm-1": 435, "symmetry": "Ag", "relative_intensity": null, "raman_active": true, "kinetic_energy": "O 96%", "motion": "stretches Bi–O"}, {"frequency_cm-1": 441, "symmetry": "Bu (⊥ b)", "relative_intensity": 19, "raman_active": false, "kinetic_energy": "O 96%", "motion": "stretches Bi–O"}, {"frequency_cm-1": 443, "symmetry": "Au (∥ b)", "relative_intensity": 12, "raman_active": false, "kinetic_energy": "O 96%", "motion": "stretches Bi–O"}, {"frequency_cm-1": 444, "symmetry": "Bg", "relative_intensity": null, "raman_active": true, "kinetic_energy": "O 96%", "motion": "stretches Bi–O"}, {"frequency_cm-1": 445, "symmetry": "Ag", "relative_intensity": null, "raman_active": true, "kinetic_energy": "O 98%", "motion": "stretches Bi–O"}, {"frequency_cm-1": 455, "symmetry": "Bu (⊥ b)", "relative_intensity": 16, "raman_active": false, "kinetic_energy": "O 98%", "motion": "stretches Bi–O"}, {"frequency_cm-1": 456, "symmetry": "Au (∥ b)", "relative_intensity": 0, "raman_active": false, "kinetic_energy": "O 97%", "motion": "stretches Bi–O"}, {"frequency_cm-1": 464, "symmetry": "Bg", "relative_intensity": null, "raman_active": true, "kinetic_energy": "O 99%", "motion": "stretches Bi–O"}, {"frequency_cm-1": 466, "symmetry": "Bu (⊥ b)", "relative_intensity": 12, "raman_active": false, "kinetic_energy": "O 98%", "motion": "stretches Bi–O"}, {"frequency_cm-1": 477, "symmetry": "Bg", "relative_intensity": null, "raman_active": true, "kinetic_energy": "O 98%", "motion": "stretches Bi–O"}, {"frequency_cm-1": 482, "symmetry": "Ag", "relative_intensity": null, "raman_active": true, "kinetic_energy": "O 98%", "motion": "stretches Bi–O"}, {"frequency_cm-1": 488, "symmetry": "Au (∥ b)", "relative_intensity": 9, "raman_active": false, "kinetic_energy": "O 97%", "motion": "stretches Bi–O"}, {"frequency_cm-1": 494, "symmetry": "Bu (⊥ b)", "relative_intensity": 15, "raman_active": false, "kinetic_energy": "O 97%", "motion": "stretches Bi–O"}, {"frequency_cm-1": 494, "symmetry": "Ag", "relative_intensity": null, "raman_active": true, "kinetic_energy": "O 98%", "motion": "stretches Bi–O"}, {"frequency_cm-1": 513, "symmetry": "Au (∥ b)", "relative_intensity": 5, "raman_active": false, "kinetic_energy": "O 96%", "motion": "stretches Bi–O"}, {"frequency_cm-1": 526, "symmetry": "Bg", "relative_intensity": null, "raman_active": true, "kinetic_energy": "O 98%", "motion": "stretches Bi–O"}, {"frequency_cm-1": 528, "symmetry": "Bu (⊥ b)", "relative_intensity": 27, "raman_active": false, "kinetic_energy": "O 97%", "motion": "stretches Bi–O"}, {"frequency_cm-1": 536, "symmetry": "Ag", "relative_intensity": null, "raman_active": true, "kinetic_energy": "O 96%", "motion": "stretches Bi–O"}, {"frequency_cm-1": 538, "symmetry": "Bg", "relative_intensity": null, "raman_active": true, "kinetic_energy": "O 95%", "motion": "stretches Bi–O"}, {"frequency_cm-1": 544, "symmetry": "Au (∥ b)", "relative_intensity": 4, "raman_active": false, "kinetic_energy": "O 97%", "motion": "stretches Bi–O"}, {"frequency_cm-1": 556, "symmetry": "Au (∥ b)", "relative_intensity": 0, "raman_active": false, "kinetic_energy": "O 96%", "motion": "stretches Bi–O"}, {"frequency_cm-1": 558, "symmetry": "Bu (⊥ b)", "relative_intensity": 12, "raman_active": false, "kinetic_energy": "O 96%", "motion": "stretches Bi–O"}, {"frequency_cm-1": 564, "symmetry": "Bg", "relative_intensity": null, "raman_active": true, "kinetic_energy": "O 96%", "motion": "stretches Bi–O"}, {"frequency_cm-1": 567, "symmetry": "Ag", "relative_intensity": null, "raman_active": true, "kinetic_energy": "O 97%", "motion": "stretches Bi–O"}, {"frequency_cm-1": 589, "symmetry": "Au (∥ b)", "relative_intensity": 2, "raman_active": false, "kinetic_energy": "O 97%", "motion": "stretches Bi–O"}, {"frequency_cm-1": 590, "symmetry": "Bu (⊥ b)", "relative_intensity": 18, "raman_active": false, "kinetic_energy": "O 97%", "motion": "stretches Bi–O"}, {"frequency_cm-1": 592, "symmetry": "Ag", "relative_intensity": null, "raman_active": true, "kinetic_energy": "O 96%", "motion": "stretches Bi–O"}, {"frequency_cm-1": 603, "symmetry": "Bg", "relative_intensity": null, "raman_active": true, "kinetic_energy": "O 97%", "motion": "stretches Bi–O"}]}, "ground_state": {"method": "r²SCAN", "program": "dft", "energy_above_hull_meV_per_atom": 10, "magnetic_order": "none"}, "notes_on_the_results": {"notes": ["The Born charges, as means over directions and each element's atoms, are 4.13 for Bi and −2.76 for O. A line's dipole needn't follow from the mean Born charges, since their principal values run from 2.68 to 5.56 for Bi and from −4.30 to −1.20 for O.", "The remaining notes are on the crystal's structure and ground state.", "The crystal lies 10 meV per atom above another structure of this formula, a measured one (COD 1526458) in space group P2_1/c too but with its atoms arranged differently.", "The ground state's band edges weren't searched for again with spin–orbit coupling, so its gap with that may be too wide.", "Without spin–orbit coupling, a wide gap in r²SCAN of an oxide of Bi is typically within about 10% of the measured edge of absorption."]}, "run_times": {"this_property": ["r²SCAN DFPT Γ-point phonons, permittivity and Born charges with their ground state (40 atoms, 24 k-points, further k-points of its own for the field's response): 4.1 min on 16 vCPUs (AMD EPYC).", "r²SCAN DFPT Γ-point phonons with their ground state (40 atoms, 90 k-points): 15 min on 16 vCPUs (AMD EPYC).", "Together these used 5.1 vCPU-hours."]}}